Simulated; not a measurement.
{"formula": "Cr2PdC", "space_group": "R3m", "property": "orbital make-up of the electronic states", "method": {"name": "r²SCAN, with Löwdin's projections of the states", "program": "our DFT code", "known_error": "In our tests on 61 crystals, our DFT code and VASP agreed within 0.05 eV on a centre and 1 point on a share nine times in ten, but another choice of orbitals often changes a share by 10 to 60% of itself, and typically moves a centre by 0.1 eV, or by 0.3 for an early metal's d and 0.7 for a metal's p."}, "notes": ["Our DFT code projects the states on free atoms' orbitals, made orthogonal by Löwdin's method, and our own script averages over energy, so counts and shares are approximate.", "A shell's centre is the mean energy of the middle 80% of its filled states, over all its element's atoms, and its marks are the means around their 10% and 90% points. Its count includes its share of the bonds, so a formally empty shell has one too.", "Energies are from the Fermi level, and states are counted down to −12 eV, or −17 for Cr 3d and C 2p. A shell may have gaps between its marks, so its centre is a mean and needn't be a level. Weight in a distant band can pull a mark far out, and the centre too.", "Densities of states are of both spins, and are converged to about 5%, except beside narrow peaks and in dips. Those at the Fermi level are averaged over about 0.1 eV, so beside a steep edge they take in its tail.", "The rest of the states lies in shells that aren't named, such as most elements' outer s, or in no orbital, as between the atoms. Most metals' empty p shells aren't projected on, so their neighbours' counts and shares take in part of that weight.", "The remaining notes are on the crystal's structure and ground state.", "r²SCAN puts the magnetic metals Cr, Fe and Co too low in energy beside many of their compounds, so one that has been made can seem unstable, most of all where that element is among its competing phases.", "r²SCAN can give a metal moments that are too large, or that the real one lacks, and can choose the wrong order."], "structure": {"cell": {"a": 2.952, "c": 19.051}, "sites": [["Cr", "3a", 0, 0, 0], ["Cr", "3a", 0, 0, 0.2227], ["Pd", "3a", 0, 0, 0.4436], ["C", "3a", 0, 0, 0.6114]], "relaxed_in": "r²SCAN", "starting_structure": "a calculated one from the Alexandria database"}, "values": {"filled_shells": {"Cr 3d": {"electrons_per_atom": 4.9, "centre_eV": -2.63, "lower_mark_eV": -6.1, "upper_mark_eV": -0.6}, "Pd 4d": {"electrons_per_atom": 9.3, "centre_eV": -3.08, "lower_mark_eV": -4.5, "upper_mark_eV": -1.3}, "C 2p": {"electrons_per_atom": 3.3, "centre_eV": -4.74, "lower_mark_eV": -6.4, "upper_mark_eV": -2.2}}, "states_at_the_fermi_level_per_eV_per_atom": 0.57, "mean_states_per_eV_per_atom_in_ranges_from_the_fermi_level": {"−1.5 to 0 eV": 0.88, "−0.3 to 0 eV": 0.45, "0 to 0.3 eV": 0.65, "0 to 1.5 eV": 0.7}, "shares_at_the_fermi_level_percent": {"Cr 3d": 67, "Pd 4d": 11, "C 2p": 7, "the rest": 15}, "states_at_the_fermi_level_per_eV_per_atom_of_its_element": {"Cr 3d": 0.76, "Pd 4d": 0.25, "C 2p": 0.16}}, "ground_state": {"method": "r²SCAN", "program": "our DFT code", "energy_above_hull_meV_per_atom": 86, "magnetic_order": "ferrimagnetic"}, "notes_on_the_results": {"notes": ["Within 1.5 eV of the Fermi level the density of states, per eV and atom and averaged over about 0.1 eV, is highest (1.16) at −1.15 eV. Within 1.5 eV of the Fermi level it is lowest (0.30) at +1.45 eV."]}, "run_times": {"this_property": ["Our DFT code, r²SCAN single point with density of states (4 atoms, 14×14×14 k-mesh, 26×26×26 k-mesh for the density of states, spin-polarised): 64 s on 16 vCPUs (AMD EPYC)."]}}